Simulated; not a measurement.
{"formula": "SrZrSi3O9", "space_group": "P-6c2", "property": "Seebeck coefficient against doping and temperature", "of": {"carriers": "holes"}, "method": {"name": "Boltzmann equation at a constant relaxation time, on HSE06's bands with spin–orbit coupling, as our own script fitted them to its levels and r²SCAN's", "program": "The DFT code and BoltzTraP2 26.3.1", "known_error": "In our only tests with gaps over 1 eV in r²SCAN, on three oxides and TiCoSb, whose gaps reach 2.2 eV, it fell short of all 14 measured coefficients, typically by a third. Our checks add no k-points between the lines that a note describes, so a value can occasionally be off by several times what they show, above all where many bands cross near an edge, as in a supercell."}, "notes": ["Each mass is that of one parabolic band with as many holes and the same conductivity or Seebeck coefficient.", "The values without an axis are for grains of all orientations side by side.", "While one sign of carrier conducts, the coefficient depends on how the relaxation time changes with energy, and not on its length. The second set of values has scattering in proportion to the density of states, which in doped crystals missed measurements by more, nearly always falling short, and sometimes had the wrong sign.", "Doping only moves the Fermi level in the static crystal's bands, which is crude at 10²¹ per cm³. Phonon drag and polarons are left out, and whether the crystal can be so doped or so heated isn't calculated.", "The remaining notes are on the crystal's structure and ground state.", "The gap in r²SCAN is typically 20 to 30% too narrow, by our tests."], "caution": "Some of these results are doubtful; see the notes after them.", "values": {"net_doping_per_cm3": [1e+18, 1e+19, 1e+20, 1e+21], "seebeck_coefficient_microvolt_per_K": {"300 K": [706, 508, 309, 111], "600 K": [762, 564, 365, 168], "900 K": [795, 596, 398, 200]}, "seebeck_coefficient_with_scattering_by_density_of_states_microvolt_per_K": {"300 K": [705, 507, 309, 112], "600 K": [750, 552, 353, 150], "900 K": [774, 576, 377, 175]}, "seebeck_coefficient_by_axis_microvolt_per_K": {"a": {"300 K": [690, 492, 293, 90], "600 K": [738, 539, 340, 141], "900 K": [771, 572, 374, 177]}, "c": {"300 K": [710, 512, 313, 116], "600 K": [767, 568, 370, 173], "900 K": [799, 600, 402, 204]}}, "conductivity_over_relaxation_time_1e18_per_ohm_m_s": {"300 K": [0.0092, 0.092, 0.92, 8.8], "600 K": [0.0084, 0.084, 0.84, 8.0], "900 K": [0.0074, 0.074, 0.74, 7.0]}, "conductivity_over_relaxation_time_by_axis_1e18_per_ohm_m_s": {"a": {"300 K": [0.0027, 0.027, 0.27, 2.3], "600 K": [0.0021, 0.021, 0.21, 1.8], "900 K": [0.0017, 0.017, 0.16, 1.5]}, "c": {"300 K": [0.022, 0.22, 2.2, 22], "600 K": [0.021, 0.21, 2.1, 20], "900 K": [0.019, 0.19, 1.9, 18]}}, "fermi_level_below_the_valence_band_top_eV": {"300 K": [-0.16, -0.1, -0.03, 0.05], "600 K": [-0.36, -0.24, -0.11, 0.03], "900 K": [-0.57, -0.39, -0.21, -0.01]}, "conductivity_mass_in_electron_masses": {"300 K": [3.0, 3.1, 3.1, 3.2], "600 K": [3.4, 3.4, 3.4, 3.5], "900 K": [3.8, 3.8, 3.8, 4.0]}, "seebeck_mass_in_electron_masses": {"300 K": [5.2, 5.2, 5.1, 4.1], "600 K": [4.0, 4.0, 4.0, 3.6], "900 K": [3.4, 3.4, 3.4, 3.2]}, "highest_power_factor_over_relaxation_time_1e10_W_per_m_K2_s": {"300 K": 13, "600 K": 23, "900 K": 28}, "doping_at_that_power_factor_per_cm3": {"300 K": 5e+20, "600 K": 9e+20, "900 K": 1e+21}, "seebeck_coefficient_at_that_power_factor_microvolt_per_K": {"300 K": 176, "600 K": 178, "900 K": 200}, "gap_of_these_bands_eV": 6.51}, "structure": {"cell": {"a": 6.632, "c": 10.071}, "sites": [["Sr", "2a", 0, 0, 0], ["Zr", "2c", "1/3", "2/3", 0], ["Si", "6k", 0.4323, 0.0531, 0.25], ["O", "6k", 0.4202, 0.2929, 0.25], ["O", "12l", 0.0866, 0.3917, 0.1162]], "relaxed_in": "r²SCAN", "starting_structure": "a guess, made by putting other elements into a known structure and scaling its cell"}, "ground_state": {"method": "r²SCAN", "program": "dft", "energy_above_hull_meV_per_atom": 10, "magnetic_order": "none"}, "notes_on_the_results": {"notes": ["The bands are r²SCAN's, corrected by a fit to HSE06's own levels at 36 k-points. Near the edges the fit misses a point that is left out of it by about 3 meV, on average.", "The bands have a gap of 6.51 eV, against a gap of 5.36 eV in r²SCAN with spin–orbit coupling.", "Within 0.3 eV of their top, the valence bands have maxima at K (one valley), at K (2 valleys, in one spin–orbit branch, 0.16 eV lower), at K (2 valleys, in one spin–orbit branch, 0.18 eV lower), at Γ (one valley, 0.18 eV lower) and further off at other points. Valleys with a barrier of under 15 meV between them count as one. Where the coupling parts the spins, a valley that is named for a point may lie beside it. Where two bands cross, the interpolation can make the crossing look like a valley.", "The sums count the calculated bands' states within 1.2 eV of the band edges, with BoltzTraP2's limit on the Fermi function's argument (fd._FD_XMAX) set to 60. For the second set, our script finds the mean squared velocity at each energy in bins of 0.005 meV, on up to eight randomly shifted k-meshes.", "BoltzTraP2 interpolated the bands from 162 k-points that symmetry leaves distinct, and misses further points near the edges by about 1 meV. The crystal's lattice planes lie up to 10.1 Å apart, so each k-point near a band edge was put on a line of 16 across the zone, at right angles to those planes. As a check, the sums were repeated with lines of half as many, and with a Fourier series that is smoother from one line to the next, each time with other random shifts. That changes the given tables of Seebeck coefficients and conductivities by 4% or less, with a coefficient's size taken as at least 86 μV/K and at most 500.", "The highest power factor is sought among the dopings of 10¹⁷ to 10²¹ per cm³ that give the coefficient the carriers' own sign, and leave the Fermi level within 0.5 eV of the gap. At 900 K it is still rising at one of those limits."]}, "run_times": {"this_property": ["r²SCAN+SOC single point with band energies, 5 runs (28 atoms, 48 k-points): from 27 s (bands at 1 k-point) to 2.1 min (bands at 46 k-points) on 16 vCPUs, summing to 4.4 min.", "Gaussian-process model of a hybrid's correction to the bands, 3 runs: 1 to 2 s each on 4 vCPUs (AMD EPYC), summing to 5 s.", "HSE06+SOC single point with band energies, 5 runs (28 atoms, 18 k-points, bands at 6 k-points, light settings): 4.6 to 7.7 min each on 32 vCPUs (Intel Xeon), summing to 29 min.", "r²SCAN+SOC single point with band energies, 2 runs (28 atoms, 48 k-points, bands at 45 k-points): 3.7 to 6.3 min each on 16 vCPUs (Intel Xeon).", "BoltzTraP2, band interpolation and Boltzmann transport, 3 runs (28 atoms, 42 bands): from 41 s to 55 s (both of those: 162 irreducible k-points) on 4 vCPUs (AMD EPYC), summing to 2.4 min.", "BoltzTraP2, band interpolation and search for valleys (28 atoms, 42 bands, 78 irreducible k-points): 2 s on 4 vCPUs (AMD EPYC).", "Together these used 20 vCPU-hours."]}}